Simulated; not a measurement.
{"formula": "K3GdNb2O8", "space_group": "P-3m1", "property": "orbital make-up of the electronic states", "method": {"name": "r²SCAN, with Löwdin's projections of the states", "program": "our DFT code", "known_error": "In our tests on 61 crystals, our DFT code and VASP agreed within 0.05 eV on a centre and 1 point on a share nine times in ten, but another choice of orbitals often changes a share by 10 to 60% of itself, and typically moves a centre by 0.1 eV, or by 0.3 for an early metal's d and 0.7 for a metal's p."}, "notes": ["Our DFT code projects the states on free atoms' orbitals, made orthogonal by Löwdin's method, and our own script averages over energy, so counts and shares are approximate.", "A shell's centre is the mean energy of the middle 80% of its filled states, over all its element's atoms, and its marks are the means around their 10% and 90% points. Its count includes its share of the bonds, so a formally empty shell has one too.", "What a shell has below the lowest energy that is counted, as in the 2s bands of N, O and F, is left out, so its count can be short.", "r²SCAN puts Gd's filled 4f states about 3 eV too high, and its empty ones too low.", "Energies are from the valence-band top, and states are counted down to −12 eV, or −17 for K 3p. A shell may have gaps between its marks, so its centre is a mean and needn't be a level. Weight in a distant band can pull a mark far out, and the centre too.", "The shares of the highest filled and the lowest empty state are means over any states that are degenerate with them. Those within 0.3 eV can differ, since a flatter band nearby can outweigh that state.", "The rest of the states lies in shells that aren't named, such as most elements' outer s, or in no orbital, as between the atoms. Most metals' empty p shells aren't projected on, so their neighbours' counts and shares take in part of that weight.", "The d shell of Gd is wide enough to take in part of the neighbours' states, so its weight in the filled states can be too high.", "These states are calculated without spin–orbit coupling, which would split Gd 4f.", "The remaining notes are on the crystal's structure and ground state.", "In a wide-gap oxide of Ti, V, Nb, Ta, Mo or W, the gap in r²SCAN is typically 0 to 15% below the measured edge of absorption, by our tests.", "r²SCAN can choose the wrong magnetic order, or give one to a crystal that really has none."], "caution": "The crystal's structure or ground state is in some doubt; see the notes after the results.", "values": {"filled_shells": {"K 3p": {"electrons_per_atom": 6.0, "centre_eV": -11.51, "lower_mark_eV": -11.6, "upper_mark_eV": -11.4}, "Gd 5d": {"electrons_per_atom": 1.2, "centre_eV": -2.29, "lower_mark_eV": -3.2, "upper_mark_eV": -0.9}, "Gd 4f": {"electrons_per_atom": 7.1, "centre_eV": -1.67, "lower_mark_eV": -2.3, "upper_mark_eV": -0.9}, "Nb 4d": {"electrons_per_atom": 2.7, "centre_eV": -2.57, "lower_mark_eV": -3.1, "upper_mark_eV": -1.7}, "O 2p": {"electrons_per_atom": 4.9, "centre_eV": -1.4, "lower_mark_eV": -2.9, "upper_mark_eV": -0.2}}, "shares_within_0.3_eV_of_the_valence_band_top_percent": {"O 2p": 95, "Gd 4f": 2, "Nb 4d": 1, "the rest": 2}, "shares_within_0.3_eV_of_the_conduction_band_bottom_percent": {"Nb 4d": 51, "Gd 5d": 30, "O 2p": 11, "Gd 4f": 1, "the rest": 7}, "shares_of_the_highest_filled_state_percent": {"O 2p": 98, "Nb 4d": 1, "the rest": 1}, "shares_of_the_lowest_empty_state_percent": {"Nb 4d": 52, "Gd 5d": 34, "O 2p": 8, "the rest": 6}, "other_spins_edge_below_the_valence_band_top_eV": 0.0, "other_spins_edge_above_the_conduction_band_bottom_eV": 0.22, "top_and_bottom_have_opposite_spins": false}, "structure": {"cell": {"a": 6.142, "c": 7.634}, "sites": [["K", "1a", 0, 0, 0], ["K", "2d", "1/3", "2/3", 0.3359], ["Gd", "1b", 0, 0, 0.5], ["Nb", "2d", "1/3", "2/3", 0.7761], ["O", "2d", "1/3", "2/3", 0.0108], ["O", "6i", 0.1708, 0.8292, 0.6828]], "relaxed_in": "r²SCAN", "starting_structure": "a calculated one, made by putting other elements into a structure from the Materials Project or the Crystallography Open Database and relaxing it with the learned potential PET-OMat"}, "ground_state": {"method": "r²SCAN", "program": "our DFT code", "energy_above_hull_meV_per_atom": 31, "magnetic_order": "ferromagnetic", "kind_of_order_is_decided_in_this_method": false}, "notes_on_the_results": {"notes": ["The highest energy at which K 3p holds most of the states is −11.38 eV, and the next band begins 8.05 eV above that.", "The remaining notes are on the crystal's structure and ground state.", "The magnetic order is undecided, since the lowest states are too close to rank with confidence.", "The gap depends on the order: in r²SCAN and on the same k-points, another state, with opposed spins and no net moment, has a gap that is 0.09 eV wider."]}, "run_times": {"this_property": ["Our DFT code, r²SCAN single point with density of states (14 atoms, 100 k-points, 968-point k-mesh for the density of states, spin-polarised): 28 s on 16 vCPUs (AMD EPYC)."]}}